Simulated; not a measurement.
{"formula": "C12H26Cl2N2O2", "space_group": "P-1", "property": "phonon spectrum", "method": {"name": "harmonic phonons by finite displacements in r²SCAN+rVV10", "program": "The DFT code for the forces and phonopy 4.13 for the interpolation, with our own scripts for the force constants and sums", "known_error": "In our tests of r²SCAN on insulators without moments, the highest optical frequency at Γ, without any longitudinal shift, was typically 1.3% from the measured one (91 crystals) and the entropy at 298 K 1.2% (62), with nine in ten within about 6 and 4%, but one soft polar mode was 30% too low."}, "notes": ["The force constants are from frozen waves at 8 distinct wavevectors, on a superlattice that is at least 11 Å across.", "The LO–TO splitting is from Born charges and ε∞ found by perturbation theory with r²SCAN.", "The optical frequencies at Γ are without the shift of the longitudinal modes.", "The sums over the modes are given whether or not the crystal survives to each temperature, and leave out anharmonicity and thermal expansion.", "The low modes, which move whole molecules or free atoms against one another, weren't tested against measurement.", "An instability between the calculated wavevectors could be missed, as could a weak one to a uniform strain.", "The Debye temperature is that of a Debye spectrum with the same mean frequency, and can lie far from the usual one, which rests on the sound waves.", "The dispersion's lines are in the reciprocal axes of the conventional cell, and run from Γ up to the wave that doubles the primitive cell. A point with * is interpolated, which is least sure for the lowest branches, and can make a real mode imaginary. At ζ = 0 the longitudinal modes have their shift for that direction. Only the lowest and the highest modes are listed, and … stands for the rest.", "Wavevectors q are in the reciprocal axes of the conventional cell.", "The remaining notes are on the crystal's structure and ground state.", "In a crystal of molecules, the gap in r²SCAN+rVV10 was typically 35 to 45% narrower than by G₀W₀ in our tests."], "caution": "Some of these results are doubtful; see the notes after them.", "values": {"has_imaginary_modes": null, "highest_frequency_cm-1": 3431, "optical_frequencies_at_gamma_cm-1": [59, 70, 74, 80, 86, 94, 98, 108, 109, 116, 122, 135, 149, 164, 165, 168, 192, 208, 230, 241, 263, 271, 340, 350, 387, 406, 464, 478, 539, 543, 568, 592, 602, 613, 617, 647, 764, 773, 789, 832, 836, 847, 882, 919, 921, 947, 953, 963, 976, 1014, 1021, 1023, 1029, 1061, 1068, 1071, 1095, 1097, 1104, 1104, 1119, 1131, 1170, 1171, 1189, 1192, 1215, 1238, 1248, 1256, 1280, 1281, 1296, 1297, 1311, 1311, 1322, 1326, 1327, 1336, 1340, 1346, 1361, 1370, 1380, 1384, 1419, 1446, 1450, 1456, 1461, 1463, 1468, 1469, 1478, 1484, 1486, 1488, 1492, 1501, 1504, 1589, 1596, 2884, 2892, 2910, 2910, 3018, 3018, 3043, 3043, 3048, 3051, 3060, 3065, 3066, 3075, 3085, 3086, 3089, 3091, 3103, 3105, 3116, 3136, 3213, 3221, 3408, 3409], "highest_longitudinal_frequency_at_gamma_cm-1": 3431, "frequencies_at_zone_boundary_cm-1": {"q = (0, 0, 1/2)": [31, 32, 43, 55, 63, 73, 84, 85, 100, 102, 103, 117, 118, 124, 129, 152, 157, 164, 170, 191, 208, 231, 241, 263, 271, 340, 350, 385, 408, 465, 478, 541, 542, 569, 591, 604, 614, 617, 647, 768, 770, 790, 833, 835, 847, 882, 918, 922, 950, 954, 961, 974, 1015, 1021, 1026, 1026, 1061, 1069, 1071, 1097, 1098, 1105, 1107, 1118, 1131, 1170, 1170, 1189, 1190, 1215, 1237, 1252, 1253, 1280, 1282, 1296, 1296, 1312, 1313, 1321, 1324, 1331, 1335, 1342, 1344, 1361, 1372, 1381, 1383, 1418, 1446, 1450, 1454, 1461, 1463, 1468, 1476, 1476, 1481, 1487, 1488, 1494, 1498, 1505, 1591, 1596, 2885, 2893, 2910, 2910, 3018, 3018, 3043, 3043, 3048, 3052, 3060, 3065, 3066, 3075, 3085, 3086, 3089, 3091, 3104, 3105, 3116, 3136, 3213, 3230, 3408, 3409], "q = (0, 1/2, 1/2)": [35, 42, 54, 60, 75, 84, 87, 95, 96, 98, 112, 115, 120, 128, 130, 149, 158, 160, 167, 194, 202, 234, 249, 256, 281, 345, 346, 381, 408, 468, 477, 540, 541, 567, 592, 612, 615, 619, 648, 767, 770, 790, 833, 834, 844, 883, 917, 922, 951, 954, 962, 974, 1014, 1022, 1024, 1026, 1061, 1071, 1072, 1095, 1099, 1101, 1109, 1114, 1130, 1169, 1170, 1187, 1193, 1218, 1236, 1252, 1257, 1279, 1281, 1297, 1298, 1311, 1311, 1320, 1326, 1328, 1334, 1342, 1345, 1368, 1371, 1378, 1386, 1421, 1443, 1447, 1458, 1462, 1463, 1467, 1472, 1475, 1481, 1487, 1489, 1494, 1498, 1504, 1591, 1596, 2893, 2906, 2911, 2913, 3018, 3018, 3043, 3043, 3050, 3050, 3060, 3065, 3066, 3075, 3085, 3086, 3089, 3091, 3104, 3105, 3116, 3135, 3216, 3218, 3413, 3413], "q = (0, 1/2, 0)": [37, 56, 62, 63, 66, 70, 89, 93, 96, 99, 110, 112, 118, 131, 132, 149, 157, 158, 170, 195, 202, 233, 250, 254, 283, 344, 345, 384, 405, 467, 481, 541, 541, 568, 592, 612, 613, 617, 648, 769, 769, 790, 831, 836, 845, 884, 919, 921, 947, 953, 963, 977, 1013, 1021, 1024, 1028, 1061, 1070, 1072, 1097, 1099, 1101, 1108, 1116, 1130, 1170, 1172, 1187, 1194, 1214, 1241, 1252, 1256, 1279, 1282, 1297, 1298, 1311, 1311, 1320, 1322, 1329, 1335, 1341, 1347, 1367, 1372, 1378, 1384, 1421, 1443, 1448, 1457, 1462, 1464, 1469, 1471, 1478, 1480, 1486, 1486, 1493, 1499, 1505, 1592, 1596, 2892, 2906, 2911, 2918, 3018, 3018, 3043, 3044, 3050, 3050, 3060, 3066, 3066, 3075, 3085, 3086, 3089, 3091, 3104, 3105, 3116, 3135, 3216, 3218, 3410, 3415], "q = (1/2, 1/2, 0)": [44, 45, 46, 70, 71, 76, 80, 86, 86, 96, 113, 114, 116, 124, 129, 149, 160, 162, 174, 193, 205, 234, 244, 253, 272, 336, 352, 378, 406, 469, 480, 539, 544, 569, 594, 597, 614, 616, 643, 766, 773, 795, 833, 834, 844, 884, 920, 920, 951, 954, 967, 975, 1015, 1021, 1024, 1028, 1062, 1070, 1070, 1098, 1099, 1105, 1106, 1114, 1127, 1170, 1171, 1189, 1191, 1221, 1237, 1248, 1256, 1276, 1285, 1291, 1297, 1309, 1312, 1319, 1322, 1331, 1336, 1339, 1345, 1362, 1367, 1380, 1386, 1417, 1446, 1446, 1456, 1465, 1466, 1468, 1476, 1477, 1478, 1487, 1488, 1495, 1499, 1499, 1593, 1594, 2885, 2902, 2910, 2910, 3018, 3018, 3043, 3043, 3050, 3050, 3060, 3065, 3066, 3074, 3084, 3087, 3089, 3091, 3102, 3106, 3116, 3135, 3212, 3221, 3413, 3424], "q = (1/2, 1/2, 1/2)": [49, 56, 60, 62, 66, 74, 82, 89, 90, 99, 100, 112, 116, 121, 130, 156, 157, 164, 172, 193, 205, 233, 245, 253, 274, 334, 352, 382, 404, 469, 478, 539, 544, 569, 595, 598, 613, 617, 643, 765, 773, 795, 831, 836, 844, 882, 918, 922, 950, 956, 966, 976, 1015, 1022, 1025, 1026, 1062, 1070, 1070, 1097, 1099, 1104, 1107, 1116, 1128, 1169, 1172, 1190, 1191, 1218, 1236, 1252, 1253, 1278, 1282, 1292, 1297, 1309, 1312, 1319, 1325, 1328, 1337, 1338, 1346, 1361, 1368, 1380, 1385, 1417, 1447, 1447, 1456, 1464, 1466, 1468, 1475, 1477, 1480, 1487, 1489, 1493, 1497, 1501, 1592, 1594, 2885, 2901, 2910, 2910, 3018, 3018, 3043, 3044, 3050, 3050, 3060, 3065, 3066, 3074, 3084, 3087, 3089, 3091, 3102, 3106, 3116, 3135, 3212, 3221, 3416, 3420], "q = (1/2, 0, 0)": [50, 54, 58, 60, 75, 76, 81, 86, 99, 106, 108, 115, 116, 127, 133, 155, 157, 158, 173, 191, 206, 229, 246, 263, 271, 344, 344, 381, 405, 463, 480, 539, 543, 574, 591, 603, 613, 618, 641, 768, 769, 794, 832, 836, 848, 883, 920, 920, 949, 956, 966, 975, 1016, 1021, 1023, 1029, 1061, 1069, 1070, 1097, 1097, 1103, 1106, 1116, 1133, 1170, 1171, 1189, 1190, 1220, 1234, 1245, 1258, 1278, 1279, 1292, 1296, 1310, 1312, 1323, 1327, 1328, 1337, 1340, 1344, 1360, 1366, 1380, 1383, 1417, 1446, 1450, 1455, 1464, 1465, 1469, 1475, 1480, 1481, 1484, 1486, 1494, 1497, 1501, 1593, 1593, 2889, 2906, 2910, 2917, 3018, 3018, 3043, 3043, 3049, 3051, 3060, 3066, 3066, 3074, 3085, 3085, 3090, 3091, 3104, 3105, 3116, 3135, 3214, 3218, 3411, 3418], "q = (1/2, 0, 1/2)": [56, 57, 58, 64, 65, 68, 80, 91, 102, 109, 114, 115, 119, 128, 129, 151, 159, 161, 169, 194, 204, 227, 246, 261, 272, 343, 344, 383, 403, 464, 481, 540, 542, 574, 590, 604, 613, 617, 641, 765, 772, 794, 833, 835, 848, 881, 919, 921, 950, 954, 965, 977, 1016, 1020, 1026, 1031, 1061, 1069, 1070, 1097, 1097, 1103, 1104, 1117, 1132, 1170, 1172, 1189, 1190, 1213, 1238, 1249, 1255, 1279, 1280, 1290, 1296, 1310, 1312, 1324, 1324, 1330, 1336, 1340, 1346, 1360, 1366, 1379, 1383, 1417, 1446, 1450, 1455, 1464, 1466, 1467, 1476, 1477, 1482, 1483, 1486, 1494, 1499, 1499, 1593, 1594, 2890, 2906, 2910, 2914, 3018, 3018, 3043, 3043, 3049, 3051, 3060, 3066, 3066, 3074, 3085, 3085, 3090, 3091, 3104, 3105, 3116, 3135, 3214, 3219, 3412, 3416]}, "dispersion_cm-1": {"(ζ, 0, 0)": {"ζ = 0": [0, 0, 0, 59, 70, 74, 80, 86, 94, 102, 108, 109, 116, 122, 135, 149, 164, "…", 3136, 3213, 3222, 3407, 3417], "ζ = 1/4*": [29, 38, 53, 63, 66, 75, 78, 90, 96, 102, 105, 114, 121, 123, 131, "…", 3135, 3213, 3220, 3409, 3418], "ζ = 1/2": [50, 54, 58, 60, 75, 76, 81, 86, 99, 106, 108, 115, 117, 127, 133, "…", 3135, 3214, 3218, 3411, 3418]}, "(0, ζ, 0)": {"ζ = 0": [0, 0, 0, 59, 70, 75, 80, 86, 94, 98, 109, 110, 116, 122, 135, 149, 164, "…", 3136, 3213, 3224, 3407, 3415], "ζ = 1/4*": [30, 36, 49, 62, 64, 79, 84, 87, 92, 102, 105, 110, 116, 126, 134, "…", 3135, 3214, 3222, 3409, 3415], "ζ = 1/2": [37, 56, 62, 63, 66, 70, 89, 93, 96, 99, 110, 112, 117, 131, 132, "…", 3135, 3216, 3218, 3410, 3415]}, "(0, 0, ζ)": {"ζ = 0": [0, 0, 0, 59, 70, 74, 80, 86, 94, 99, 108, 109, 116, 133, 135, 149, 164, "…", 3136, 3213, 3230, 3407, 3409], "ζ = 1/4*": [18, 21, 36, 54, 67, 72, 79, 93, 94, 99, 104, 115, 117, 127, 133, "…", 3136, 3213, 3230, 3408, 3409], "ζ = 1/2": [31, 32, 43, 55, 63, 73, 84, 85, 100, 102, 103, 117, 118, 124, 129, "…", 3136, 3213, 3230, 3408, 3409]}}, "density_of_states": {"bin_width_cm-1": 200, "percent_of_modes": [15, 6, 5, 5, 8, 13, 15, 13, 0, 0, 0, 0, 0, 0, 3, 14, 2, 2]}, "mean_frequency_cm-1": 1305, "mean_frequency_by_element_cm-1": {"C": 843, "H": 1712, "O": 459, "N": 804, "Cl": 127}, "debye_temperature_of_the_mean_frequency_K": 2503, "widest_gap_cm-1": 1287, "branch_groups": [{"branches": 15, "range_cm-1": [0, 136], "kinetic_energy_percent": {"C": 38, "Cl": 28, "H": 16, "O": 14}}, {"branches": 4, "range_cm-1": [145, 183], "kinetic_energy_percent": {"C": 43, "Cl": 26, "H": 20}}, {"branches": 2, "range_cm-1": [191, 210], "kinetic_energy_percent": {"C": 46, "O": 20, "Cl": 17, "H": 15}}, {"branches": 1, "range_cm-1": [227, 234], "kinetic_energy_percent": {"C": 45, "H": 41}}, {"branches": 3, "range_cm-1": [241, 289], "kinetic_energy_percent": {"C": 27, "H": 27, "N": 23, "O": 12, "Cl": 11}}, {"branches": 2, "range_cm-1": [334, 352], "kinetic_energy_percent": {"C": 37, "H": 24, "O": 24, "N": 14}}, {"branches": 1, "range_cm-1": [378, 389], "kinetic_energy_percent": {"C": 39, "H": 36, "N": 14}}, {"branches": 1, "range_cm-1": [403, 408], "kinetic_energy_percent": {"C": 42, "H": 32, "O": 14, "N": 12}}, {"branches": 1, "range_cm-1": [463, 469], "kinetic_energy_percent": {"C": 47, "H": 26, "N": 16, "O": 11}}, {"branches": 1, "range_cm-1": [477, 481], "kinetic_energy_percent": {"C": 57, "H": 27}}, {"branches": 2, "range_cm-1": [539, 544], "kinetic_energy_percent": {"C": 40, "O": 37, "H": 22}}, {"branches": 1, "range_cm-1": [567, 574], "kinetic_energy_percent": {"C": 39, "H": 33, "N": 26}}, {"branches": 4, "range_cm-1": [590, 619], "kinetic_energy_percent": {"H": 44, "C": 43}}, {"branches": 1, "range_cm-1": [641, 648], "kinetic_energy_percent": {"H": 91}}, {"branches": 2, "range_cm-1": [764, 774], "kinetic_energy_percent": {"H": 74, "C": 20}}, {"branches": 1, "range_cm-1": [789, 795], "kinetic_energy_percent": {"H": 92}}, {"branches": 2, "range_cm-1": [831, 836], "kinetic_energy_percent": {"C": 50, "H": 44}}, {"branches": 1, "range_cm-1": [844, 848], "kinetic_energy_percent": {"H": 77, "C": 13, "N": 10}}, {"branches": 1, "range_cm-1": [881, 884], "kinetic_energy_percent": {"H": 62, "C": 26, "N": 12}}, {"branches": 2, "range_cm-1": [917, 922], "kinetic_energy_percent": {"C": 64, "H": 35}}, {"branches": 3, "range_cm-1": [947, 967], "kinetic_energy_percent": {"H": 52, "C": 44}}, {"branches": 1, "range_cm-1": [974, 977], "kinetic_energy_percent": {"H": 59, "C": 36}}, {"branches": 4, "range_cm-1": [1013, 1031], "kinetic_energy_percent": {"C": 57, "H": 33}}, {"branches": 1, "range_cm-1": [1061, 1062], "kinetic_energy_percent": {"C": 72, "H": 24}}, {"branches": 2, "range_cm-1": [1068, 1072], "kinetic_energy_percent": {"C": 45, "N": 29, "H": 23}}, {"branches": 5, "range_cm-1": [1095, 1119], "kinetic_energy_percent": {"C": 53, "H": 33}}, {"branches": 1, "range_cm-1": [1127, 1133], "kinetic_energy_percent": {"C": 58, "H": 33}}, {"branches": 2, "range_cm-1": [1168, 1174], "kinetic_energy_percent": {"H": 57, "C": 38}}, {"branches": 2, "range_cm-1": [1187, 1194], "kinetic_energy_percent": {"H": 71, "C": 27}}, {"branches": 1, "range_cm-1": [1213, 1221], "kinetic_energy_percent": {"H": 60, "C": 34}}, {"branches": 3, "range_cm-1": [1234, 1258], "kinetic_energy_percent": {"H": 77, "C": 22}}, {"branches": 4, "range_cm-1": [1276, 1299], "kinetic_energy_percent": {"H": 79, "C": 20}}, {"branches": 8, "range_cm-1": [1309, 1347], "kinetic_energy_percent": {"H": 79, "C": 20}}, {"branches": 4, "range_cm-1": [1360, 1386], "kinetic_energy_percent": {"H": 77, "C": 20}}, {"branches": 1, "range_cm-1": [1417, 1421], "kinetic_energy_percent": {"H": 72, "C": 26}}, {"branches": 14, "range_cm-1": [1443, 1506], "kinetic_energy_percent": {"H": 86, "C": 11}}, {"branches": 2, "range_cm-1": [1589, 1596], "kinetic_energy_percent": {"H": 94}}, {"branches": 4, "range_cm-1": [2883, 2928], "kinetic_energy_percent": {"H": 93}}, {"branches": 2, "range_cm-1": [3018, 3018], "kinetic_energy_percent": {"H": 94}}, {"branches": 4, "range_cm-1": [3043, 3052], "kinetic_energy_percent": {"H": 95}}, {"branches": 3, "range_cm-1": [3060, 3066], "kinetic_energy_percent": {"H": 93}}, {"branches": 1, "range_cm-1": [3074, 3075], "kinetic_energy_percent": {"H": 95}}, {"branches": 4, "range_cm-1": [3084, 3091], "kinetic_energy_percent": {"H": 91}}, {"branches": 2, "range_cm-1": [3102, 3106], "kinetic_energy_percent": {"H": 91}}, {"branches": 1, "range_cm-1": [3116, 3116], "kinetic_energy_percent": {"H": 90}}, {"branches": 1, "range_cm-1": [3135, 3136], "kinetic_energy_percent": {"H": 90}}, {"branches": 2, "range_cm-1": [3212, 3233], "kinetic_energy_percent": {"H": 93}}, {"branches": 2, "range_cm-1": [3407, 3431], "kinetic_energy_percent": {"H": 94}}], "zero_point_energy_meV_per_atom": 242.7, "vibrational_free_energy_meV_per_atom": {"50 K": 242, "100 K": 241, "200 K": 236, "298 K": 229, "600 K": 189, "1000 K": 105}, "vibrational_entropy_J_per_K_mol_atoms": {"50 K": 1.1, "100 K": 3.1, "200 K": 6.2, "298 K": 8.8, "600 K": 16.2, "1000 K": 24.4}, "isochoric_heat_capacity_J_per_K_mol_atoms": {"50 K": 2.0, "100 K": 3.6, "200 K": 5.6, "298 K": 7.7, "600 K": 13.7, "1000 K": 18.2}, "isochoric_specific_heat_at_298_K_J_per_g_K": 1.12, "mean_on_site_force_constant_N_per_m": {"C": 802, "H": 231, "O": 492, "N": 900, "Cl": 42}, "rms_displacement_along_one_axis_at_298_K_Å": null, "rms_displacement_along_one_axis_at_0_K_Å": null, "rms_displacement_by_axis_at_298_K_Å": null}, "structure": {"cell": {"a": 5.702, "b": 7.066, "c": 9.888, "alpha": 104.45, "beta": 95.24, "gamma": 110.03}, "sites": [["C", "2i", 0.0167, 0.035, 0.4338], ["C", "2i", 0.1286, 0.8956, 0.8467], ["C", "2i", 0.1198, 0.7544, 0.7009], ["C", "2i", 0.1654, 0.7666, 0.946], ["C", "2i", 0.2954, 0.6224, 0.8693], ["C", "2i", 0.3268, 0.6707, 0.7276], ["H", "2i", 0.0194, 0.3307, 0.0385], ["H", "2i", -0.0225, 0.9, 0.3405], ["H", "2i", 0.0633, 0.3782, 0.3394], ["H", "2i", 0.0424, 0.0688, 0.1464], ["H", "2i", 0.1674, 0.7617, 0.4955], ["H", "2i", 0.1726, 0.4564, 0.8456], ["H", "2i", 0.2088, 0.1491, 0.4454], ["H", "2i", 0.291, 0.0457, 0.8709], ["H", "2i", 0.2754, 0.8677, 0.0511], ["H", "2i", 0.3475, 0.9865, 0.6225], ["H", "2i", 0.422, 0.4381, 0.6327], ["H", "2i", 0.4773, 0.6466, 0.9314], ["H", "2i", 0.5127, 0.7993, 0.741], ["O", "2i", 0.2966, 0.4975, 0.6096], ["N", "2i", 0.1662, 0.8646, 0.5902], ["Cl", "2i", 0.3596, 0.7269, 0.3004]], "relaxed_in": "r²SCAN+rVV10", "starting_structure": "a measured one from the Crystallography Open Database"}, "ground_state": {"method": "r²SCAN+rVV10", "program": "dft", "energy_above_hull_meV_per_atom": 115, "magnetic_order": "none"}, "notes_on_the_results": {"notes": ["The mode of 35 cm⁻¹ at q = (0, 1/2, 1/2) is within the calculation's noise of zero, and so might be imaginary.", "The zone's boundary is listed only where a wave doubles the cell. The softest mode there has 40% of its kinetic energy on C, 27% on Cl, 13% on O and 11% on H, and moves the atoms mostly along b. H moves furthest.", "A mode at Γ or on the zone's boundary is too soft, beside the calculation's noise, to be sure of its frequency or that it's real, so the displacements are unsettled and may be far off, and the sums at 50 to 200 K are less sure than the rest."]}, "run_times": {"this_property": ["r²SCAN+rVV10 single point, 595 runs: from 7 s (44 atoms, 48 k-points) to 77 s (88 atoms, 24 k-points) on 16 vCPUs, summing to 4.0 h.", "r²SCAN DFPT permittivity and Born charges with their ground state (44 atoms, 36 k-points, further k-points of its own for the field's response): 29 s on 16 vCPUs (Intel Xeon).", "phonopy, phonon spectrum and thermal properties from given force constants (44 atoms): 34 s on 4 vCPUs (AMD EPYC).", "phonopy, phonon density of states from given force constants (44 atoms): 13 s on 4 vCPUs (AMD EPYC).", "phonopy, phonon dispersion from given force constants (44 atoms): 3 s on 4 vCPUs (AMD EPYC).", "Together these used 64 vCPU-hours."]}}